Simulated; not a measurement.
{"material": "amorphous SiO₂/largely crystalline HfO₂ with an oxide layer of 50% Ac and 50% P", "family": "dipole layers between amorphous silica and largely crystalline hafnia", "design": {"dopant": "P", "codopant": "Ac", "share": 50}, "added_cations_1e14_per_cm2": {"Ac": 3.63, "P": 3.63}, "method": "Learned potentials made this structure. NEP89 quenched the two films, and PET-MAD relaxed them, and then, with every mass set to 25 u, melted the middle of the stack at 5000 K, held it at 3200 K for 4.5 ps, cooled it to 1400 K in 9 ps and then to 100 K, and relaxed it. r²SCAN at 500 eV (PAW, Γ point, dipole correction) then relaxed it for up to 12 steps, towards 0.12 eV/Å. Atoms tagged 0 stayed where the potentials put them, and those tagged 2 moved as one body. The undoped stacks' and crystalline oxides' values were calculated beforehand in the DFT code, with the same PAW files. A threshold shift is the vacuum step of a blank, which is the same stack with a layer of HfO₂, less this stack's. In trials with P alone, no chain of bonds joined the silica to the hafnia in 3 of 16 cells. The shift of such a cell is that of two separate faces with the oxide between them, and not of a bonded gate stack.", "check_against_measurements": "This method missed its check: for six elements, differences between mean shifts were 0.32 V off, where 0.25 was allowed and predicting no change gives 0.44. That supports a large change's direction, and not its size. The other quantities are unchecked. No measured shift was compared for Ac. No measured shift was compared for P.", "limits": "There is no silicon channel, gate metal or fixed charge, and the layer was put at the interface by hand. The potentials have no explicit long-range electrostatics. PET-MAD's energies favour large dipoles more than r²SCAN's do, so it probably exaggerates differences between layers. The slab's free faces can set its gap. The melt's height is fixed by an assumed volume for each oxide, which the added thickness mostly repeats.", "note": "This is one small glass. Its step scatters from glass to glass by 0.6 to 1.2 V, depending on the layer, so only the mean of many is a prediction. A state's shares are as the DFT code divides it among the atoms, and another division would give other shares.", "zero_of_the_shifts": "The blank only adds HfO₂ to HfO₂, which should shift nothing, yet its vacuum step lies 0.26 ± 0.05 V from that of the stack with no layer, for an unknown cause. So the zero of these shifts is unsure by about that much, and those from the blank were mostly more negative than the measured ones.", "threshold_shift_of_all_cells_V": {"mean": -0.328, "standard_error": 0.091, "cells": 127, "mean_from_the_stack_with_no_layer": -0.067}, "r2SCAN": {"vacuum_step_hafnia_less_silica_eV": -0.227, "slab_gap_eV": 3.89, "highest_filled_state_shares": {"O": 0.95, "Si": 0.0, "Hf": 0.04, "P": 0.0, "Ac": 0.0}, "lowest_empty_state_shares": {"O": 0.46, "Si": 0.0, "Hf": 0.54, "P": 0.0, "Ac": 0.0}, "threshold_shift_V": -1.448, "largest_force_left_eV_per_angstrom": 0.097, "dopants": {"Ac": {"effective_coordination_number": 5.77, "oxygen_bond_angstrom": 2.545, "share_of_its_oxygens_on_Si": 0.09, "share_of_its_oxygens_on_Hf": 0.74}, "P": {"effective_coordination_number": 3.92, "oxygen_bond_angstrom": 1.536, "share_of_its_oxygens_on_Si": 0.25, "share_of_its_oxygens_on_Hf": 0.5}}, "Si_O_Si_bridges": 43, "oxygens_on_one_Si": 10, "O_O_bonds": 0}, "structure_from_the_learned_potentials": {"cell_angstrom": [10.5, 10.5, 30.0], "elements": "O O O Si O O O Si Si Si O O O O Si O O O O O O O O O O Si Si O O O Si Si O Si O O Si O O O Si Si Si O Si O O Si O O O O O O O O Si O Si O O Si Si O Si O Si Si O Si O O O Hf O O Hf O O Hf O O O Hf O O Hf Hf Hf O O Hf Hf O O O Hf Hf O O O O O O O Hf O Hf Hf Hf O O O O O O O Hf O O Hf O O Hf O Hf O O O Hf Hf O Hf O O O O O O O O Hf Hf O P Ac O O O O O O O O O P Ac P Ac O O Ac O P O O O O", "tags": "100111011010110110000010100110101110001000001010011100100010110000110111221221111112122221112211212222122111121212221111221121111111212112222121111111111111111111111111", "positions_angstrom": [[3.803, 8.276, 11.584], [8.244, 7.063, 5.088], [1.873, 1.411, 6.907], [1.92, 3.656, 11.286], [1.41, 5.01, 12.076], [2.145, 6.199, 10.089], [1.326, 9.439, 7.176], [8.29, 6.257, 10.812], [10.056, 2.759, 9.52], [7.905, 9.722, 8.384], [7.3, 2.402, 11.925], [9.821, 8.393, 6.366], [9.897, 6.255, 11.024], [1.759, 2.457, 12.337], [4.308, 3.884, 6.297], [2.143, 10.361, 12.091], [5.774, 3.566, 10.162], [9.495, 9.501, 8.713], [7.973, 9.884, 5.173], [5.726, 4.216, 5.573], [7.394, 2.097, 5.44], [3.8, 10.243, 7.402], [8.214, 10.323, 11.897], [7.485, 3.846, 7.49], [7.727, 6.12, 9.302], [7.238, 3.66, 5.877], [0.405, 1.994, 6.657], [0.961, 3.292, 10.033], [7.584, 5.077, 11.675], [1.698, 5.361, 7.643], [9.78, 10.485, 19.282], [2.68, 9.256, 8.024], [3.349, 3.795, 10.543], [2.369, 9.031, 11.236], [9.436, 1.683, 10.55], [7.784, 0.582, 7.503], [1.443, 4.853, 6.113], [3.001, 4.612, 5.602], [5.568, 4.153, 12.917], [8.394, 4.509, 5.098], [8.338, 4.94, 8.348], [3.43, 1.327, 7.297], [1.965, 6.646, 8.582], [0.536, 7.417, 8.64], [7.234, 9.24, 11.238], [4.382, 4.26, 7.9], [9.111, 4.06, 9.446], [0.031, 8.687, 7.769], [7.431, 8.528, 7.345], [2.388, 9.454, 9.654], [8.789, 7.222, 16.476], [10.257, 1.298, 18.464], [0.649, 3.451, 6.02], [0.347, 5.81, 5.31], [6.987, 9.644, 9.7], [4.195, 2.248, 6.21], [9.213, 5.822, 5.625], [9.158, 5.789, 7.252], [6.479, 3.81, 11.652], [9.852, 1.128, 5.776], [4.242, 8.985, 13.981], [2.196, 1.12, 13.129], [8.248, 0.815, 5.949], [3.086, 7.684, 7.964], [8.273, 8.459, 5.93], [10.147, 2.132, 8.052], [1.01, 6.367, 11.266], [4.342, 3.38, 9.326], [3.798, 1.894, 8.769], [8.558, 1.405, 11.865], [1.253, 7.919, 11.711], [7.843, 7.736, 11.423], [9.218, 1.062, 22.636], [5.295, 9.899, 23.337], [5.112, 6.404, 20.903], [4.021, 2.756, 24.534], [5.494, 6.219, 23.024], [2.793, 5.863, 19.415], [9.563, 7.988, 22.198], [2.234, 0.88, 20.604], [7.74, 4.786, 15.173], [6.342, 2.666, 15.055], [6.075, 9.341, 21.252], [2.914, 7.782, 24.281], [4.224, 9.842, 17.008], [1.126, 4.432, 22.841], [5.388, 2.686, 22.994], [7.848, 1.019, 24.172], [0.457, 6.428, 22.824], [3.568, 1.34, 13.839], [3.006, 2.791, 20.344], [6.447, 7.654, 19.956], [2.674, 4.435, 24.144], [3.475, 9.736, 24.729], [9.049, 3.936, 22.424], [7.34, 6.806, 21.908], [0.056, 2.63, 23.101], [6.48, 0.699, 20.493], [6.093, 8.167, 23.826], [6.943, 6.007, 24.521], [3.88, 4.339, 22.498], [6.408, 4.405, 22.617], [5.717, 2.496, 20.849], [8.808, 9.54, 24.134], [1.22, 8.377, 23.371], [5.18, 7.907, 17.136], [6.677, 8.906, 15.598], [5.558, 4.529, 14.901], [8.414, 5.238, 20.949], [8.069, 7.641, 23.696], [2.819, 9.541, 20.904], [9.217, 2.689, 24.654], [4.294, 1.794, 17.177], [1.543, 2.765, 24.706], [1.644, 6.19, 24.585], [1.198, 0.773, 23.166], [6.662, 3.862, 17.452], [7.578, 5.714, 17.351], [9.373, 10.156, 14.996], [3.72, 5.581, 14.454], [10.305, 9.869, 22.572], [3.948, 7.809, 22.622], [0.301, 10.307, 20.575], [8.192, 9.494, 16.864], [6.232, 0.076, 24.912], [1.881, 4.491, 20.737], [10.362, 5.531, 20.788], [2.626, 0.54, 18.636], [1.045, 4.162, 18.856], [3.389, 7.583, 20.626], [7.954, 2.869, 16.246], [8.139, 6.444, 19.294], [7.98, 4.333, 24.019], [4.06, 4.514, 16.535], [6.511, 0.958, 22.607], [2.081, 6.409, 21.657], [0.536, 2.574, 20.978], [6.742, 2.772, 24.502], [9.373, 6.065, 24.032], [3.898, 0.96, 22.658], [4.099, 6.047, 24.543], [9.95, 3.078, 19.178], [2.773, 1.155, 24.305], [9.734, 9.241, 18.257], [4.828, 8.351, 12.766], [7.75, 7.107, 14.268], [5.065, 0.462, 19.117], [6.89, 8.758, 18.21], [9.431, 1.551, 13.22], [9.241, 4.295, 17.489], [6.067, 6.392, 15.864], [5.902, 9.411, 12.168], [1.017, 0.776, 14.268], [9.788, 2.105, 15.547], [7.585, 0.906, 16.782], [3.154, 5.619, 15.872], [4.776, 4.006, 19.012], [10.012, 0.975, 14.565], [0.514, 6.23, 17.877], [8.185, 3.62, 19.898], [4.559, 8.198, 19.09], [5.331, 0.534, 15.042], [5.867, 6.295, 18.325], [4.023, 0.543, 17.988], [8.309, 0.336, 19.874], [5.614, 7.09, 12.968], [1.661, 5.361, 16.017], [3.401, 6.987, 16.6]]}, "structure_after_r2SCAN": {"cell_angstrom": [10.5, 10.5, 30.0], "elements": "O O O Si O O O Si Si Si O O O O Si O O O O O O O O O O Si Si O O O Si Si O Si O O Si O O O Si Si Si O Si O O Si O O O O O O O O Si O Si O O Si Si O Si O Si Si O Si O O O Hf O O Hf O O Hf O O O Hf O O Hf Hf Hf O O Hf Hf O O O Hf Hf O O O O O O O Hf O Hf Hf Hf O O O O O O O Hf O O Hf O O Hf O Hf O O O Hf Hf O Hf O O O O O O O O Hf Hf O P Ac O O O O O O O O O P Ac P Ac O O Ac O P O O O O", "tags": "100111011010110110000010100110101110001000001010011100100010110000110111221221111112122221112211212222122111121212221111221121111111212112222121111111111111111111111111", "positions_angstrom": [[3.819, 8.273, 11.402], [8.244, 7.063, 5.088], [1.873, 1.411, 6.907], [1.929, 3.662, 11.287], [1.41, 5.016, 12.072], [2.149, 6.19, 10.079], [1.326, 9.439, 7.176], [8.298, 6.265, 10.772], [10.083, 2.766, 9.522], [7.905, 9.722, 8.384], [7.397, 2.418, 11.838], [9.821, 8.393, 6.366], [9.906, 6.257, 11.002], [1.748, 2.446, 12.305], [4.308, 3.884, 6.297], [2.18, 10.374, 12.02], [5.794, 3.554, 10.14], [9.495, 9.501, 8.713], [7.973, 9.884, 5.173], [5.726, 4.216, 5.573], [7.394, 2.097, 5.44], [3.8, 10.243, 7.402], [8.206, 10.324, 11.846], [7.485, 3.846, 7.49], [7.717, 6.126, 9.27], [7.238, 3.66, 5.877], [0.405, 1.994, 6.657], [0.981, 3.343, 10.006], [7.607, 5.083, 11.634], [1.698, 5.361, 7.643], [9.792, 10.3, 19.142], [2.68, 9.256, 8.024], [3.362, 3.801, 10.542], [2.37, 9.035, 11.196], [9.522, 1.656, 10.538], [7.784, 0.582, 7.503], [1.443, 4.853, 6.113], [3.001, 4.612, 5.602], [5.625, 4.1, 12.903], [8.394, 4.509, 5.098], [8.338, 4.94, 8.348], [3.43, 1.327, 7.297], [1.965, 6.646, 8.582], [0.536, 7.417, 8.64], [7.22, 9.24, 11.219], [4.382, 4.26, 7.9], [9.117, 4.055, 9.433], [0.031, 8.687, 7.769], [7.431, 8.528, 7.345], [2.333, 9.473, 9.62], [8.77, 7.038, 16.372], [10.314, 1.098, 18.334], [0.649, 3.451, 6.02], [0.347, 5.81, 5.31], [6.964, 9.651, 9.678], [4.195, 2.248, 6.21], [9.213, 5.822, 5.625], [9.158, 5.789, 7.252], [6.517, 3.793, 11.636], [9.852, 1.128, 5.776], [4.136, 8.816, 13.839], [2.24, 1.112, 13.082], [8.248, 0.815, 5.949], [3.086, 7.684, 7.964], [8.273, 8.459, 5.93], [10.147, 2.132, 8.052], [1.02, 6.366, 11.256], [4.354, 3.378, 9.336], [3.798, 1.894, 8.769], [8.618, 1.386, 11.841], [1.264, 7.919, 11.698], [7.861, 7.747, 11.354], [9.233, 0.843, 22.5], [5.309, 9.68, 23.201], [5.122, 6.178, 20.76], [4.036, 2.537, 24.398], [5.508, 6.0, 22.888], [2.684, 5.752, 19.276], [9.576, 7.779, 22.055], [2.223, 0.673, 20.446], [7.772, 4.583, 15.064], [6.437, 2.415, 14.841], [6.092, 9.123, 21.117], [2.929, 7.563, 24.145], [4.216, 9.615, 16.9], [1.141, 4.213, 22.705], [5.402, 2.467, 22.858], [7.863, 0.8, 24.036], [0.471, 6.209, 22.688], [3.632, 1.342, 13.741], [2.987, 2.586, 20.192], [6.464, 7.43, 19.818], [2.689, 4.216, 24.008], [3.49, 9.518, 24.593], [9.064, 3.723, 22.29], [7.352, 6.598, 21.764], [0.07, 2.411, 22.965], [6.483, 0.477, 20.355], [6.108, 7.948, 23.69], [6.957, 5.788, 24.385], [3.895, 4.12, 22.362], [6.423, 4.186, 22.481], [5.732, 2.263, 20.72], [8.823, 9.321, 23.998], [1.234, 8.158, 23.235], [5.186, 7.686, 17.004], [6.661, 8.668, 15.491], [5.552, 4.254, 14.948], [8.423, 5.034, 20.821], [8.084, 7.422, 23.56], [2.787, 9.318, 20.739], [9.232, 2.47, 24.518], [4.303, 1.574, 17.044], [1.558, 2.546, 24.57], [1.659, 5.971, 24.449], [1.213, 0.554, 23.03], [6.536, 3.682, 17.14], [7.612, 5.482, 17.211], [9.46, 9.997, 14.885], [3.721, 5.321, 14.36], [10.32, 9.65, 22.436], [3.962, 7.59, 22.486], [0.292, 10.106, 20.441], [8.193, 9.239, 16.744], [6.246, -0.143, 24.776], [1.852, 4.282, 20.603], [10.37, 5.334, 20.681], [2.611, 0.329, 18.482], [0.999, 3.994, 18.727], [3.396, 7.368, 20.496], [7.973, 2.634, 16.108], [8.173, 6.223, 19.16], [7.995, 4.114, 23.883], [3.968, 4.324, 16.484], [6.526, 0.739, 22.471], [2.136, 6.162, 21.586], [0.53, 2.38, 20.839], [6.756, 2.552, 24.366], [9.387, 5.846, 23.896], [3.912, 0.741, 22.522], [4.114, 5.828, 24.407], [9.942, 2.878, 19.026], [2.788, 0.936, 24.169], [9.749, 9.04, 18.138], [4.799, 8.254, 12.634], [7.736, 6.824, 14.13], [5.038, 0.266, 19.002], [6.9, 8.57, 18.104], [9.489, 1.469, 13.193], [9.157, 4.012, 17.366], [6.051, 6.15, 15.742], [5.889, 9.372, 12.144], [1.089, 0.681, 14.207], [9.856, 1.936, 15.519], [7.611, 0.68, 16.657], [3.115, 5.426, 15.755], [4.802, 3.779, 18.894], [10.082, 0.833, 14.516], [0.57, 6.164, 17.821], [8.16, 3.44, 19.751], [4.576, 7.97, 18.964], [5.346, 0.312, 14.934], [5.909, 6.089, 18.191], [4.015, 0.329, 17.857], [8.325, 0.18, 19.729], [5.574, 6.991, 12.744], [1.614, 5.234, 15.876], [3.398, 6.806, 16.452]]}, "run_times": ["melt and quench of 2 cells with the learned potential PET-MAD, 64 runs (168 atoms): 2,144 to 7,727 s each on 4 vCPUs (AMD EPYC, Intel Xeon).", "r²SCAN relaxation, 127 runs (168 atoms): 392 to 2,006 s each on 16 vCPUs (AMD EPYC, Intel Xeon).", "HSE06 single point, 4 runs (168 atoms): 931 to 1,715 s each on 16 vCPUs (AMD EPYC, Intel Xeon)."]}